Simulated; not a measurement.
{"fragment": "Ni(acac)2", "formula": "NiC10H14O4", "abbreviations": {"acac": "acetylacetonate, C5H7O2"}, "face": "NiSi₂(111)", "about": "Part of a network of reactions for the thermal atomic layer deposition of NiSi2 on itself. The slab was cut from the crystal at rev-vdW-DF2's lattice (a = 5.437 Å), and is 10.9 Å thick, with its lowest 50% of atoms held and Si outermost. In rev-vdW-DF2 it had the lowest surface energy of 18 endings of 9 low-index faces that aren't polar, each in its smallest cell, at chemical potentials midway between those of the film's equilibria with its two neighbouring solids. In rev-vdW-DF2's tests of this slab with Cl, CO and an adatom, a finer k-mesh than the energies' moved an energy of adsorption by up to 0.02 eV (2.5%), a wider cell (where the site was the same) by 0.009 eV (1.1%), and more held layers by 0.01 eV (1.2%), where the percentages are of those energies' mean size.", "method": "Plane-wave PAW DFT. rev-vdW-DF2 made the structures and vibrations, from starts that learned potentials proposed, and r²SCAN+rVV10, optB88-vdW and RPBE are single points on those structures. optB88-vdW is close kin to rev-vdW-DF2, so their agreement shows little, and RPBE has no dispersion, so it binds large fragments too weakly. A star marks what is adsorbed. Each fragment is alone in its cell on a clean face, where a film that grows is crowded and rough. Energies are electronic, with no zero-point energy unless they say so. The slab is Ni48Si96, with its lowest 72 atoms held, in a cell of 1.54 nm² by 30 Å, with a dipole correction. Its k-mesh is 2×2 shifted for structures and 2×2 shifted for energies, which are extrapolated from a Gaussian smearing of 0.2 eV. Each energy had a search for lower electronic states. rev-vdW-DF2's also tested for a magnet, and the other methods have spin only where it found one. Free molecules and solids were relaxed in rev-vdW-DF2 too, in cells and meshes of their own, and each method has one cutoff for them and the slab. Atoms count as bonded within 1.22 times the sum of their covalent radii plus 0.1 Å, and hollows of different stacking aren't told apart. Wavenumbers are with the slab held still, so by the reduced mass the stretch of a bond to one of its atoms is too low, by up to about half where that atom is much the lighter.", "search": "The learned potential PET-MAD relaxed 112 starts, which were made by bringing the free molecule down onto the face, and as that could put its centre on the slab, 72 more that were docked. It then tried 96 changes to the lowest. Another learned potential relaxed 144 more starts. DFT relaxed 4 of the proposed structures.", "known_errors": ["Against 9 binding energies of H, O and small molecules on Ru, Rh and Ir, derived from measurements, the mean absolute error was 0.33 eV (29% of the mean size) in rev-vdW-DF2, 0.49 (43%) in r²SCAN+rVV10, 0.33 (29%) in optB88-vdW and 0.29 (25%) in RPBE. In rev-vdW-DF2, all of them were too strong. RPBE's error is mostly that of NH₃ and two alkanes, which it binds too weakly or not at all. In rev-vdW-DF2, 7 differences between them of over 0.2 eV (0.61 on average) were 25% off, and 100% had the right sign. So rev-vdW-DF2 missed our pass mark (0.2 eV and 25%, with differences under 50% off and 85% right in sign). Trends between faces are barely tested. No measured case had a halogen, a precursor or a large ligand, or was on Mo or a compound.", "In all 26 whole reactions that were checked against tabulated enthalpies (of metal halides, carbonyls and RuO₄), all four methods put the way from the gaseous precursor to the film too far uphill, by a mean 1.6 to 1.9 eV a molecule (47% to 57% of the mean size). Their spread doesn't show this error, and how it's shared among the steps is unknown.", "A random 75 early fragments were searched again, about three times as hard and from another seed. In rev-vdW-DF2 that found a state over 0.1 eV lower (3% of a mean formation energy) in 6 of them, by at most 0.8 eV. The larger ones among them had had about 50 to 65 starts on PET-MAD, where later ones have 112."], "adsorption_energy_eV": {"reaction": "Ni(acac)2(g) → Ni(acac)2*", "rev-vdW-DF2": -1.79, "r²SCAN+rVV10": -2.41, "optB88-vdW": -1.97, "RPBE": 0.11, "range": "2.52 eV, 161% of their mean size (0.62 eV without RPBE)", "signs": "differ, but only by RPBE's"}, "formation_energy_eV": {"reaction": "Ni(solid) + 10 CH4(g) + 4 H2O(g) → Ni(acac)2* + 17 H2(g)", "rev-vdW-DF2": 9.36, "r²SCAN+rVV10": 10.0, "optB88-vdW": 8.82, "RPBE": 12.96, "range": "4.14 eV, 40% of their mean size (1.18 eV without RPBE)", "signs": "agree"}, "desorption": {"about": "Whole, by detailed balance with an ideal gas, assuming that every collision sticks with no barrier, on 15 sites a nm². It may react sooner. The adsorbate's atoms vibrate harmonically on a rigid slab, with imaginary modes and those under 50 cm⁻¹ raised to that, which understates the entropy of what is loosely bound.", "°C": [200, 300, 400], "rev-vdW-DF2_zero_point_change_on_adsorbing_eV": -0.06, "free_energy_of_adsorption_at_10_Pa_eV": {"rev-vdW-DF2": [-0.38, -0.08, 0.21], "r²SCAN+rVV10": [-0.99, -0.7, -0.41], "optB88-vdW": [-0.55, -0.26, 0.03]}, "log10_rate_constant_per_s": {"rev-vdW-DF2": [-0.3, 2.9, 5.2], "r²SCAN+rVV10": [-6.9, -2.5, 0.6], "optB88-vdW": [-2.2, 1.4, 3.9], "range": [6.6, 5.4, 4.6]}, "unbound_at_this_structure_or_too_weakly_bound_for_a_rate_in": ["RPBE"]}, "in_rev-vdW-DF2": {"bonded": "Ni to 1 Ni and 1 Si; C to 1 Si; O to 1 Si", "bonds_to_the_slab_Å": {"Ni1–Si(s)": [2.32], "Ni1–Ni(s)": [2.55], "C8–Si(s)": [2.07], "O21–Si(s)": [1.77]}, "own_bonds_Å": {"C2–C6": 1.5, "Ni1–O7": 1.99, "C6–O7": 1.25, "C6–C8": 1.48, "C8–C10": 1.48, "C10–C11": 1.5, "Ni1–O15": 2.16, "C10–O15": 1.24, "C16–C20": 1.49, "Ni1–O21": 2.19, "C20–O21": 1.34, "C20–C22": 1.37, "C22–C24": 1.44, "C24–C25": 1.51, "Ni1–O29": 1.99, "C24–O29": 1.26}, "bader_charge_e": -0.82, "bader_charges_e": {"Ni1": 0.68, "C2": -0.0, "C6": 0.86, "O7": -1.1, "C8": -0.46, "C10": 0.89, "C11": -0.0, "O15": -1.12, "C16": 0.01, "C20": 0.6, "O21": -1.33, "C22": -0.03, "C24": 0.85, "C25": 0.01, "O29": -1.11}, "work_function_eV": {"clean": 4.74, "with_it": 3.56}, "d_band_centre_of_the_bonded_atoms_when_clean_eV": -2.66, "moment_of_the_cell_μB": 0.98, "largest_move_of_a_slab_atom_Å": 0.1, "wavenumbers_cm-1": "39 54 66 69 84 89 96 110 112 122 132 142 144 152 154 167 170 191 198 222 227 243 256 285 294 374 392 422 468 506 509 540 557 604 612 651 655 765 863 888 915 927 952 968 983 993 996 1006 1010 1011 1025 1142 1171 1205 1229 1300 1331 1334 1338 1340 1356 1399 1402 1405 1406 1408 1410 1420 1429 1513 1546 1593 1599 2887 2914 2925 2942 2968 2968 2979 2987 3009 3043 3048 3050 3054 3103", "poses_and_their_eV_above_it_on_the_structures_mesh": [["Ni to 1 Ni and 1 Si; C to 1 Si; O to 1 Si", 0.0], ["Ni to 1 Ni and 2 Si; C to 1 Si (×2); O to 1 Si (×2)", 0.13], ["Ni to 1 Si; C to 1 Si", 0.41], ["Ni to 2 Si; O to 1 Si (×2); C to 1 Si (×2)", 0.88]], "structure_Å": "Ni1 0.00 0.00 1.75; C2 -3.47 2.05 3.13; H3 -3.32 2.60 4.08; H4 -4.06 1.15 3.31; H5 -4.01 2.74 2.45; C6 -2.14 1.70 2.55; O7 -1.78 0.51 2.51; C8 -1.26 2.80 2.08; H9 -1.75 3.78 2.12; C10 0.06 2.79 2.74; C11 0.58 4.08 3.30; H12 0.47 4.88 2.56; H13 1.64 3.97 3.59; H14 -0.02 4.36 4.18; O15 0.73 1.74 2.81; C16 4.21 0.41 2.85; H17 4.88 0.08 2.04; H18 4.71 0.23 3.81; H19 4.06 1.49 2.71; C20 2.91 -0.29 2.77; O21 2.18 -0.10 1.67; C22 2.44 -1.13 3.76; H23 3.13 -1.33 4.58; C24 1.16 -1.76 3.81; C25 0.99 -2.94 4.73; H26 -0.06 -3.03 5.04; H27 1.64 -2.87 5.62; H28 1.27 -3.85 4.19; O29 0.15 -1.42 3.14; Ni(s) 0.26 0.57 -0.72; Si(s) -0.80 -1.38 0.07; Si(s) -0.89 2.44 0.07; Si(s) 2.48 0.45 0.01"}, "run_times": ["a search for a fragment's poses with the learned potential PET-MAD (173 atoms): 4,553 s on 16 vCPUs (Intel Xeon).", "relaxations with a learned potential, and not DFT (173 atoms): 57 s on one shared H100.", "rev-vdW-DF2 relaxation of a slab, 5 runs (144 to 173 atoms): 56 to 4,376 s each on 16 vCPUs (AMD EPYC, Intel Xeon).", "rev-vdW-DF2 single point on a slab, with a search for lower electronic states, 3 runs (144 to 173 atoms): 43 to 505 s each on 16 vCPUs (AMD EPYC).", "r²SCAN+rVV10 single point on a slab, with a search for lower electronic states, 2 runs (144 to 173 atoms): 229 to 446 s each on 16 vCPUs (AMD EPYC).", "optB88-vdW single point on a slab, with a search for lower electronic states, 2 runs (144 to 173 atoms): 49 to 390 s each on 16 vCPUs (AMD EPYC, Intel Xeon).", "RPBE single point on a slab, with a search for lower electronic states, 2 runs (144 to 173 atoms): 35 to 686 s each on 16 vCPUs (AMD EPYC, Intel Xeon).", "rev-vdW-DF2 force constants of an adsorbate by finite differences in the DFT code, 5 runs (173 atoms): 1,873 to 4,334 s each on 16 vCPUs (AMD EPYC, Intel Xeon)."]}